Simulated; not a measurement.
{"formula": "RbTlGe2Cl6", "space_group": "C2/c", "property": "electric field gradients and quadrupole couplings", "method": {"name": "r²SCAN+rVV10", "program": "dft", "known_error": "In our tests on 74 crystals, 83 quadrupole couplings of various elements lay typically 10% from the measured ones, and within 25% four times in five, though small ones can be far off."}, "notes": ["The gradients are for atoms at rest. Vzz is the tensor's principal value of largest size. A coupling is the size of eQVzz/h, for the isotope's tabulated quadrupole moment Q (Stone, IAEA, INDC(NDS)-0833, 2021). A site's number counts its element's sites in the structure's order.", "Spin–orbit coupling is left out, which can move the gradients at and beside Tl. In our tests it moved some heavy elements' by next to nothing, and Bi's in Bi₂Se₃ by over half.", "We haven't compared a gradient at Tl with measurement, so the known error doesn't cover it.", "The remaining notes are on the crystal's structure and ground state.", "Without spin–orbit coupling, the gap in r²SCAN+rVV10 of a halide of Tl or Pb is typically about 10% too narrow.", "With spin–orbit coupling a gap in r²SCAN+rVV10 is usually too narrow, so it needn't be nearer the real one than the gap without."], "caution": "The crystal's structure or ground state is in some doubt; see the notes after the results.", "structure": {"cell": {"a": 12.477, "b": 12.115, "c": 9.44, "beta": 122.4}, "sites": [["Rb", "4e", 0, 0.1382, 0.25], ["Tl", "4e", 0, 0.7105, 0.25], ["Ge", "8f", 0.1749, 0.4016, 0.1851], ["Cl", "8f", 0.1057, 0.0842, 0.6688], ["Cl", "8f", 0.1686, 0.3802, 0.4227], ["Cl", "8f", 0.1873, 0.2121, 0.1304]], "relaxed_in": "r²SCAN+rVV10", "starting_structure": "a calculated one from the Alexandria database"}, "values": {"sites": {"Rb": {"Vzz_1e21_V_per_m2": -2.72, "asymmetry": 0.61, "isotope": "87Rb", "quadrupole_coupling_size_MHz": 8.78, "highest_NQR_line_MHz": 4.65}, "Tl": {"Vzz_1e21_V_per_m2": 3.89, "asymmetry": 0.26}, "Ge": {"Vzz_1e21_V_per_m2": -11.1, "asymmetry": 0.36, "isotope": "73Ge", "quadrupole_coupling_size_MHz": 52.6, "highest_NQR_line_MHz": 8.68}, "Cl1": {"Vzz_1e21_V_per_m2": 13.6, "asymmetry": 0.17, "Vzz_axis": "towards a neighbouring Ge", "isotope": "35Cl", "quadrupole_coupling_size_MHz": 26.9, "highest_NQR_line_MHz": 13.5}, "Cl2": {"Vzz_1e21_V_per_m2": 14.8, "asymmetry": 0.21, "Vzz_axis": "towards a neighbouring Ge", "isotope": "35Cl", "quadrupole_coupling_size_MHz": 29.3, "highest_NQR_line_MHz": 14.8}, "Cl3": {"Vzz_1e21_V_per_m2": 12.6, "asymmetry": 0.13, "Vzz_axis": "towards a neighbouring Ge", "isotope": "35Cl", "quadrupole_coupling_size_MHz": 24.9, "highest_NQR_line_MHz": 12.5}}}, "ground_state": {"method": "r²SCAN+rVV10", "program": "dft", "energy_above_hull_meV_per_atom": 41, "magnetic_order": "none"}, "notes_on_the_results": {"notes": ["By Löwdin's projections, Cl1's p orbital along the axis of Vzz holds 1.61 electrons, and the two across it 1.90 each on average; Cl2's p orbital along the axis of Vzz holds 1.61 electrons, and the two across it 1.92 each on average; Cl3's p orbital along the axis of Vzz holds 1.64 electrons, and the two across it 1.89 each on average. These counts move charge from anions to cations, so they compare only between sites with like neighbours, and to about 0.03 electron. In our tests such counts followed large changes of a gradient, but not always those of about 10%.", "The remaining notes are on the crystal's structure and ground state.", "The crystal's relaxation moved far from the starting structure."]}, "run_times": {"this_property": ["r²SCAN+rVV10 single point with electric field gradients (20 atoms, 60 k-points): 21 s on 16 vCPUs (Intel Xeon).", "r²SCAN+rVV10 single point (20 atoms, 60 k-points): 14 s on 16 vCPUs (AMD EPYC).", "Together these used 9.3 vCPU-minutes."]}}